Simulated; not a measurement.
{"formula": "BaAg7F12", "space_group": "Im-3", "property": "relaxed structure and formation energy", "method": {"name": "r²SCAN", "program": "dft", "known_error": "On oxides and halides in our tests, it missed measured formation enthalpies by 0.07 eV per atom and volumes by 1% on average. Its competing phases and elements may have used any of our builds. Put on one zero, their energies agreed within 0.13 meV per atom in nine of ten, but about one magnetic run in fifty ended in another state."}, "notes": ["A learned potential took the relaxation's first steps, and DFT finished it. No distortion of lower symmetry was looked for, except any that an order of spins or orbitals brings, so the crystal may be unstable against one.", "The hull is built from a list of measured and predicted phases of these elements, in the same method. Most of those were relaxed by a learned potential and then loosely by DFT, which in a few left the potential's cell as it was.", "In our tests the cohesive energies of 22 transition metals missed by 0.4 eV per atom on average, and a compound carries its elements' errors in proportion.", "The states at the Fermi level are averaged over about 0.1 eV.", "A label such as Ag1 counts that element's sites, in the structure's order.", "The formation energy is relative to fcc Ag, bcc Ba and F₂ molecules.", "Our list of phases has no other structure of this formula, so none was compared.", "Without a U, r²SCAN can turn an insulating oxide or halide with moments into a metal.", "r²SCAN can give a metal moments that are too large, or that the real one lacks, and can choose the wrong order."], "caution": "Some of these results are doubtful; see the notes after them.", "values": {"formation_energy_eV_per_atom": -1.676, "energy_above_hull_meV_per_atom": 22, "cohesive_energy_eV_per_atom": 3.31, "band_gap_eV": 0.0, "states_at_fermi_level_per_eV_per_atom": 0.46, "unenhanced_sommerfeld_coefficient_mJ_per_K2_per_mol_of_atoms": 1.08, "density_g_per_cm3": 6.04, "volume_Å3_per_atom": 15.4, "magnetic_order": "ferromagnetic", "kind_of_order_is_decided_in_this_method": true, "net_moment_μB_per_formula_unit": 3.0, "dimensions_of_bonding": 3, "is_polar": false, "nearest_neighbours_Å": {"Ag–F": 2.26, "Ba–F": 2.86}, "neighbours": {"Ag1": "4 F at 2.30 Å [AgF₄ square, angles 78 to 102°]", "Ag2": "6 F at 2.26 Å [AgF₆ octahedron, angles 85 to 95°]", "Ba": "12 F at 2.86 Å [BaF₁₂ icosahedron]", "F": "3 Ag (2 at 2.26 and 1 at 2.30 Å) and 1 Ba at 2.86 Å"}, "shortest_distances_of_other_pairs_Å": {"Ag–Ag": 3.68, "Ag–Ba": 3.68}, "lowest_mixture_of_other_formulas": [{"formula": "Ag3F4", "space_group": "I-42d", "share_of_atoms": 0.7, "formation_energy_eV_per_atom": -1.241, "structure_is_by_analogy": true}, {"formula": "BaAgF4", "space_group": "I4/mcm", "share_of_atoms": 0.3, "formation_energy_eV_per_atom": -2.764, "structure_is_from": "OQMD"}], "energy_above_that_mixture_meV_per_atom": 22}, "structure": {"cell": {"a": 8.509}, "sites": [["Ag", "6b", 0, 0.5, 0.5], ["Ag", "8c", 0.25, 0.25, 0.25], ["Ba", "2a", 0, 0, 0], ["F", "24g", 0, 0.1708, 0.2899]], "relaxed_in": "r²SCAN", "before_relaxation": {"source": "a calculated one from the Open Quantum Materials Database", "space_group": "Im-3", "cell": {"a": 8.438}, "sites": [["Ag", "6b", 0, 0.5, 0.5], ["Ag", "8c", 0.25, 0.25, 0.25], ["Ba", "2a", 0, 0, 0], ["F", "24g", 0, 0.1707, 0.2901]]}}, "notes_on_the_results": {"notes": ["Through its 4 F, Ag1 shares edges with 2 Ba, and corners with 8 Ag (Ag–F–Ag 108°). Through its 6 F, Ag2 shares faces with 2 Ba, and corners with 12 Ag (Ag–F–Ag 108 to 141°). Through its 12 F, Ba shares faces with 8 Ag, and edges with 6 Ag.", "The relaxed crystal is itself among the listed phases, one from OQMD.", "The Ag ions lie on a symmetry axis and, by a rough count from the net moment, may have their d level partly filled. Uniform strains that split it led to no clearly lower state, but no run started from a Jahn–Teller distortion that alternates from ion to ion. So r²SCAN could have missed a gap that needs such a distortion, or an order of the orbitals or charges.", "Its Fermi level lies about 0.6 eV below a gap of about 1.2 eV, with 3 holes between them for every 20 atoms."]}, "run_times": {"relaxation_and_ground_state": ["The learned potential PET-MAD, first guess at the structure, which DFT may not use (20 atoms): 11 s on 4 vCPUs (AMD EPYC).", "r²SCAN single point, 15 runs: from 6 s (20 atoms, 5×5×5 k-mesh, light settings) to 2.0 min (40 atoms, 54 k-points, spin-polarised, light settings) on 4 vCPUs, summing to 7.7 min.", "r²SCAN single point (20 atoms, 256 k-points, spin-polarised): 8 s on 16 vCPUs (AMD EPYC).", "r²SCAN single point (40 atoms, 128 k-points, spin-polarised): 6 s on one H100 GPU.", "r²SCAN relaxation (20 atoms, 5×5×5 k-mesh, spin-polarised, 4 steps): 36 s on 16 vCPUs (Intel Xeon).", "r²SCAN relaxation (40 atoms, 128 k-points, spin-polarised, 6 steps): 8 s on one H100 GPU.", "r²SCAN single point, 5 runs (20 atoms, spin-polarised, light settings): from 2.1 min (5×5×5 k-mesh) to 3.6 min (4×4×4 k-mesh) on 4 vCPUs (Intel Xeon), summing to 14 min.", "r²SCAN single point with band energies (20 atoms, 256 k-points, bands at 59 k-points, spin-polarised): 4 s on one H100 GPU.", "r²SCAN single point with band energies (20 atoms, 256 k-points, bands at 2 k-points, spin-polarised): 8 s on 16 vCPUs (AMD EPYC).", "Together these used 1.7 vCPU-hours and 17 s of an H100."]}}